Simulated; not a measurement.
{"formula": "MgPt4ZnAl2", "space_group": "R-3m", "property": "relaxed structure and formation energy", "method": {"name": "r²SCAN", "program": "our DFT code", "known_error": "On alloys and other crystals with few anions or none in our tests, it missed measured formation enthalpies by 0.05 eV per atom and volumes by 1.5% on average. Its competing phases and elements may have used any of our builds. Put on one zero, their energies agreed within 0.13 meV per atom in nine of ten, but about one magnetic run in fifty ended in another state."}, "notes": ["A learned potential took the relaxation's first steps, and DFT finished it. No distortion of lower symmetry was looked for, except any that an order of spins or orbitals brings, so the crystal may be unstable against one.", "The values with spin–orbit coupling rest on a further run, with no atom moved. All the others leave it out. In our tests on six compounds, our DFT code and VASP differed by 0.01 eV per atom on average in the coupling's effect on the formation energy.", "The hull is built from a list of measured and predicted phases of these elements, in the same method. Most of those were relaxed by a learned potential and then loosely by DFT, which in a few left the potential's cell as it was.", "In our tests the cohesive energies of 22 transition metals missed by 0.4 eV per atom on average, and a compound carries its elements' errors in proportion.", "The states at the Fermi level are averaged over about 0.1 eV.", "A label such as Pt1 counts that element's sites, in the structure's order.", "The formation energy is relative to hcp Mg, fcc Pt, hcp Zn and fcc Al.", "Our list of phases has no other structure of this formula, so none was compared."], "caution": "Some of these results are doubtful; see the notes after them.", "structure": {"cell": {"a": 4.35, "c": 21.285}, "sites": [["Mg", "3a", 0, 0, 0], ["Pt", "6c", 0, 0, 0.1266], ["Pt", "6c", 0, 0, 0.3771], ["Zn", "3b", 0, 0, 0.5], ["Al", "6c", 0, 0, 0.2506]], "relaxed_in": "r²SCAN", "before_relaxation": {"source": "a calculated one from the Alexandria database", "space_group": "R-3m", "cell": {"a": 4.39, "c": 21.429}, "sites": [["Mg", "3a", 0, 0, 0], ["Pt", "6c", 0, 0, 0.1263], ["Pt", "6c", 0, 0, 0.3772], ["Zn", "3b", 0, 0, 0.5], ["Al", "6c", 0, 0, 0.2506]]}}, "values": {"formation_energy_eV_per_atom": -0.892, "energy_above_hull_meV_per_atom": 59, "cohesive_energy_eV_per_atom": 5.03, "band_gap_eV": 0.0, "states_at_fermi_level_per_eV_per_atom": 0.36, "unenhanced_sommerfeld_coefficient_mJ_per_K2_per_mol_of_atoms": 0.86, "density_g_per_cm3": 13.2, "volume_Å3_per_atom": 14.53, "magnetic_order": "none", "formation_energy_with_spin_orbit_eV_per_atom": -0.856, "band_gap_with_spin_orbit_eV": 0.0, "states_at_fermi_level_with_spin_orbit_per_eV_per_atom": 0.38, "dimensions_of_bonding": 3, "is_polar": false, "nearest_neighbours_Å": {"Pt–Zn": 2.62, "Pt–Al": 2.64, "Mg–Pt": 2.68}, "neighbours": {"Mg": "8 Pt (6 at 2.68 and 2 at 2.70 Å) and 6 Al at 3.07 Å", "Pt1": "4 Al (1 at 2.64 and 3 at 2.68 Å), 3 Zn at 2.65 Å, 1 Mg at 2.70 Å and 6 Pt (3 at 3.04 and 3 at 3.07 Å)", "Pt2": "1 Zn at 2.62 Å, 4 Al (3 at 2.64 and 1 at 2.69 Å), 3 Mg at 2.68 Å and 6 Pt (3 at 3.07 and 3 at 3.13 Å)", "Zn": "8 Pt (2 at 2.62 and 6 at 2.65 Å) and 6 Al at 3.08 Å", "Al": "8 Pt (4 at 2.64, 3 at 2.68 and 1 at 2.69 Å), 3 Mg at 3.07 Å and 3 Zn at 3.08 Å"}, "lowest_mixture_of_other_formulas": [{"formula": "MgPt2Al", "space_group": "P4/mmm", "share_of_atoms": 0.5, "formation_energy_eV_per_atom": -1.027, "structure_is_from": "Alexandria"}, {"formula": "Pt6Zn5Al", "space_group": "Immm", "share_of_atoms": 0.3, "formation_energy_eV_per_atom": -0.721, "structure_is_from": "Alexandria"}, {"formula": "PtAl", "space_group": "P2_13", "share_of_atoms": 0.2, "formation_energy_eV_per_atom": -1.11, "structure_is_from": "the Materials Project"}], "energy_above_that_mixture_meV_per_atom": 59}, "notes_on_the_results": {"notes": ["In a separate calculation of its elastic constants at 0 K, a strain lowered the structure's energy, so it came out mechanically unstable. These values are for it undistorted.", "No lower state came from starting with parallel spins."]}, "run_times": {"relaxation_and_ground_state": ["The learned potential PET-MAD, first guess at the structure, which DFT may not use (8 atoms): 10 s on 4 vCPUs (AMD EPYC).", "Our DFT code, r²SCAN single point, 5 runs (8 atoms): from 6 s (256 k-points, light settings) to 13 s (864 k-points) on 4 vCPUs (Intel Xeon), summing to 52 s.", "Our DFT code, r²SCAN relaxation (8 atoms, 392 k-points, 5 steps): 12 s on 16 vCPUs (Intel Xeon).", "Our DFT code, r²SCAN single point with band energies (8 atoms, 500 k-points, bands at 213 k-points): 10 s on 16 vCPUs (Intel Xeon).", "Our DFT code, r²SCAN single point with density of states (8 atoms, 196 k-points, 1,568-point k-mesh for the density of states): 16 s on 4 vCPUs (Intel Xeon).", "Our DFT code, r²SCAN+SOC single point with density of states (8 atoms, 196 k-points, 1,568-point k-mesh for the density of states): 9 s on 16 vCPUs (AMD EPYC).", "Together these used 13 vCPU-minutes."]}}